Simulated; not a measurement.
{"formula": "CaPt4Bi", "space_group": "F-43m", "property": "Bader charges", "method": {"name": "r²SCAN, with Bader's analysis of the density", "program": "our DFT code", "known_error": "In our tests on over 100 crystals, our DFT code's and VASP's mean charges of an element differed by 0.01 e in the median, and by about 0.3 e at most, in perchlorates, where our DFT code's match a calculation with all the electrons."}, "notes": ["A Bader charge is not an oxidation state: in a salt it's usually smaller, and in an alloy it also counts how the atoms share the space.", "Our own script averages the atoms' charges, and gives any maximum of the density on a bond between two like atoms of a non-metal or metalloid to those atoms.", "Electrons between the atoms, as in an electride, count as an atom's unless the density has a maximum there.", "The values leave out spin–orbit coupling."], "caution": "The crystal's structure or ground state is in some doubt; see the notes after the results.", "structure": {"cell": {"a": 7.668}, "sites": [["Ca", "4a", 0, 0, 0], ["Pt", "16e", 0.6251, 0.6251, 0.6251], ["Bi", "4c", 0.25, 0.25, 0.25]], "relaxed_in": "r²SCAN", "starting_structure": "a calculated one from the Alexandria database"}, "values": {"mean_charges_e": {"Ca": 1.43, "Pt": -0.53, "Bi": 0.7}, "mean_basin_volumes_Å3": {"Ca": 12.3, "Pt": 19.6, "Bi": 21.9}}, "ground_state": {"method": "r²SCAN", "program": "our DFT code", "energy_above_hull_meV_per_atom": 82, "magnetic_order": "none"}, "notes_on_the_results": {"notes": ["The remaining notes are on the crystal's structure and ground state.", "Spin–orbit coupling takes the ground state's density of states at the Fermi level from 0.79 to 0.57 per eV per atom. So large a change may come from a sharp peak, and is then unreliable."]}, "run_times": {"this_property": ["Our DFT code, r²SCAN single point with Bader charges (6 atoms, 9×9×9 k-mesh): 12 s on 4 vCPUs (AMD EPYC)."]}}